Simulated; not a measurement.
{"formula": "Mn3Si", "space_group": "Pmm2", "property": "relaxed structure and formation energy", "method": {"name": "r²SCAN", "program": "dft", "known_error": "On magnetic metals in our tests, it missed measured formation enthalpies by 0.08 eV per atom and volumes by 2% on average. Its competing phases and elements may have used any of our builds. Put on one zero, their energies agreed within 0.13 meV per atom in nine of ten, but about one magnetic run in fifty ended in another state."}, "notes": ["A learned potential took the relaxation's first steps, and DFT finished it. No distortion of lower symmetry was looked for, except any that an order of spins or orbitals brings, so the crystal may be unstable against one.", "The hull is built from a list of measured and predicted phases of these elements, in the same method. Most of those were relaxed by a learned potential and then loosely by DFT, which in a few left the potential's cell as it was.", "In our tests the cohesive energies of 22 transition metals missed by 0.4 eV per atom on average, and a compound carries its elements' errors in proportion.", "The states at the Fermi level are averaged over about 0.1 eV.", "A label such as Mn1 counts that element's sites, in the structure's order.", "The formation energy is relative to antiferromagnetic δ-Mn (lower in r²SCAN than its usual form) and diamond Si.", "Another structure of this formula, one from the Materials Project in space group I4mm, lies 59 meV per atom below the crystal.", "r²SCAN can give a metal moments that are too large, or that the real one lacks, and can choose the wrong order.", "r²SCAN's large moments on Mn made several metals' volumes over 5% too large in our tests."], "caution": "Some of these results are doubtful; see the notes after them.", "values": {"formation_energy_eV_per_atom": -0.163, "energy_above_hull_meV_per_atom": 121, "cohesive_energy_eV_per_atom": 3.75, "band_gap_eV": 0.0, "states_at_fermi_level_per_eV_per_atom": 0.64, "unenhanced_sommerfeld_coefficient_mJ_per_K2_per_mol_of_atoms": 1.52, "density_g_per_cm3": 6.18, "volume_Å3_per_atom": 12.96, "magnetic_order": "antiferromagnetic", "kind_of_order_is_decided_in_this_method": true, "net_moment_μB_per_formula_unit": 0.0, "dimensions_of_bonding": 3, "is_polar": true, "nearest_neighbours_Å": {"Mn–Mn": 2.56, "Mn–Si": 2.58}, "neighbours": {"Mn1": "10 Mn (4 at 2.56, 4 at 2.69 and 2 at 2.78 Å) and 2 Si at 2.66 Å [cuboctahedron]", "Mn2": "8 Mn at 2.56 to 2.78 Å and 4 Si (2 at 2.58 and 2 at 2.59 Å) [cuboctahedron]", "Si": "10 Mn (4 at 2.58, 4 at 2.59 and 2 at 2.66 Å) and 2 Si at 2.78 Å [cuboctahedron]"}, "lowest_mixture_of_other_formulas": [{"formula": "Mn5Si3", "space_group": "P6_3/mcm", "share_of_atoms": 0.667, "formation_energy_eV_per_atom": -0.378, "structure_is_from": "the Materials Project"}, {"formula": "Mn", "share_of_atoms": 0.333}], "energy_above_that_mixture_meV_per_atom": 90}, "measured": ["Measured on Mn3Si (Fm-3m): Sommerfeld coefficient 17.2 mJ/(K² mol of atoms) (roughly, at low temperatures, from the heat capacity, on a polycrystal).", "Measured on Mn3Si (Fm-3m): band gap 0 eV (a metal, no gap).", "Measured on Mn3Si (Fm-3m): band gap 0 eV (metallic, no gap).", "Measured on Mn3Si (cubic, Fm-3m): density 6.6 g/cm³.", "Measured on Mn3Si (β): density 6.6 g/cm³ (phase stable above 600°, X-ray).", "Measured on Mn3Si (Fm-3m): formation enthalpy -25.6 kcal/mol (298 K).", "Measured on Mn3Si (cubic, Fm-3m): formation enthalpy -110.5 kJ/mol (298 K).", "Measured on Mn3Si (Fm-3m): formation enthalpy -103 kJ/mol (298 K).", "Measured on Mn3Si (Fm-3m): volume 11.71 Å³/atom (diffraction).", "Measured on Mn3Si (Fm-3m): volume 11.67 Å³/atom (diffraction)."], "structure": {"cell": {"a": 3.509, "b": 5.311, "c": 2.782}, "sites": [["Mn", "1a", 0, 0, 0], ["Mn", "2h", 0.5, 0.2587, 0.4563], ["Si", "1b", 0, 0.5, 0.953]], "relaxed_in": "r²SCAN", "before_relaxation": {"source": "a calculated one from the Alexandria database", "space_group": "P4/mmm", "cell": {"a": 2.784, "c": 5.68}, "sites": [["Mn", "1a", 0, 0, 0], ["Mn", "2h", 0.5, 0.5, 0.2534], ["Si", "1b", 0, 0, 0.5]]}}, "notes_on_the_results": {"notes": ["The crystal's relaxation began in space group P4/mmm with 4 atoms in the primitive cell, and didn't keep that symmetry.", "The crystal lies 121 meV per atom above another structure of this formula, one from our own calculations in space group I4/mmm. That structure has a formation energy of −0.283 eV per atom and 12.0 Å³ per atom, and is listed with 4 atoms in its primitive cell. On its own mesh of k-points, that structure's gap is zero in r²SCAN."]}, "run_times": {"relaxation_and_ground_state": ["The learned potential PET-OMat, first guess at the structure, which DFT may not use (4 atoms): 10 s on 4 vCPUs (AMD EPYC).", "r²SCAN single point, 41 runs: from 7 s (4 atoms, 150 k-points, spin-polarised) to 34 s (8 atoms, 512 k-points, spin-polarised, light settings) on 4 vCPUs (Intel Xeon), summing to 9.3 min.", "r²SCAN single point, 5 runs (8 atoms, spin-polarised): from 4 s (432 k-points, light settings) to 13 s (512 k-points, light settings) on 16 vCPUs, summing to 44 s.", "r²SCAN relaxation, 5 runs (4 atoms, spin-polarised): from 17 s (720 k-points, 6 steps) to 24 s (640 k-points, 7 steps) on 4 vCPUs (Intel Xeon), summing to 1.8 min.", "r²SCAN relaxation, 10 runs (spin-polarised): from 7 s (8 atoms, 378 k-points, 5 steps) to 40 s (8 atoms, 360 k-points, 12 steps) on 16 vCPUs, summing to 3.5 min.", "r²SCAN single point with band energies (8 atoms, 840 k-points, bands at 325 k-points, spin-polarised): 15 s on 16 vCPUs (AMD EPYC).", "Together these used 2.0 vCPU-hours."]}}